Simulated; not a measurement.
{"formula": "V3SeBr7", "space_group": "Cm", "property": "refractive index and optical absorption", "method": {"name": "r²SCAN+U+rVV10 by independent particles, moved to HSE06's gap, without excitons, local fields, phonons or spin–orbit coupling", "program": "dft", "known_error": "We have no test on magnets, and in our tests on 54 other crystals with direct gaps over 1.2 eV, it missed the refractive index measured below the gap by 3% on average."}, "notes": ["HSE06 can hold up moments and open a false gap in a compound that is really a metal, as many with one d electron or a mixed valence are.", "The onsets share the error of HSE06's gap. In our tests on 44 magnetic insulators of 3d metals, HSE06 missed the measured gap, mostly an edge of absorption, by 0.7 eV on average, and was usually too wide.", "The remaining notes are on the crystal's structure and ground state.", "In our tests on five chlorides and bromides, the gap in r²SCAN with a U was up to 1.5 eV too narrow.", "r²SCAN+U+rVV10 can choose the wrong magnetic order, or give one to a crystal that really has none.", "With a U, an order of the d orbitals can distort a crystal far more than it really does."], "caution": "Some of these results are doubtful; see the notes after them.", "structure": {"cell": {"a": 12.929, "b": 7.296, "c": 6.07, "beta": 90.46}, "sites": [["V", "2a", 0, 0, 0], ["V", "4b", 0.2462, 0.239, 0.9969], ["Se", "2a", 0.163, 0, 0.7663], ["Br", "2a", 0.3271, 0, 0.249], ["Br", "2a", 0.6674, 0, 0.7711], ["Br", "2a", 0.8305, 0, 0.2482], ["Br", "4b", 0.083, 0.2431, 0.2396], ["Br", "4b", 0.4129, 0.2541, 0.7712]], "relaxed_in": "r²SCAN+U+rVV10 (U = 1 eV on V)", "starting_structure": "a calculated one, made by putting other elements into a structure from the Materials Project or the Crystallography Open Database and relaxing it with the learned potential PET-OMat"}, "values": {"refractive_index_at_long_wavelengths": 2.29, "electronic_permittivity": 5.22, "refractive_index_at_589_nm": 2.77, "refractive_index_at_589_nm_by_polarisation": {"at 40° from a": 2.39, "at 41° from c": 2.84, "along b": 3.04}, "birefringence_at_long_wavelengths": 0.246, "birefringence_at_589_nm": 0.649, "abbe_number": null, "onset_of_direct_absorption_at_1_per_μm_eV": 2.08, "onset_above_band_gap_eV": 0.06, "onset_of_direct_absorption_at_10_per_μm_eV": 2.25, "direct_absorption_at_589_nm_per_μm": 2.4, "efficiency_of_an_ideal_solar_cell_0.5_μm_thick_by_direct_absorption_percent": 20.3}, "ground_state": {"method": "r²SCAN+U+rVV10", "program": "dft", "energy_above_hull_meV_per_atom": 57, "magnetic_order": "ferromagnetic", "kind_of_order_is_decided_in_this_method": false}, "notes_on_the_results": {"notes": ["Every transition is moved up by 1.12 eV, which makes the least direct gap 2.07 eV, as in HSE06. The band gap in HSE06 is 2.03 eV, and without phonons nothing is absorbed between the two.", "The transition across r²SCAN+U+rVV10's least direct gap, at Γ, is weak: its Kane energy 2|p|²/m is 0.02 eV, as a mean over polarisations. The first transition at that point whose mean Kane energy is 1 eV or more lies 2.61 eV higher.", "Some polarisation reaches 1 per μm at 2.07 eV, and at 2.20 eV all of them do, a spread of 0.13 eV. The first polarisation lies at 15° from c and the last at 33° from a, 71° apart.", "Up to 9 eV, the mean ε₂, smoothed by 0.1 eV, has peaks of 2.0 at 2.7 eV, 4.5 at 4.6 eV and 5.7 at 5.7 eV.", "Light of 589 nm lies above the direct gap, so the index there is the real part of a complex one, which we haven't tested and which can change fast with the wavelength. The mean index doesn't rise from 656 nm to 486, where it is 2.51 and 2.51, so it has no Abbe number.", "Sunlight (AM1.5G) offers 14.0 mA/cm² above the band gap of 2.03 eV, of which a film 500 nm thick on a mirror, with no reflection at its front, absorbs 12.8. With only the radiative loss of a perfect absorber with that gap, a film's efficiency would be 20.3%. That is as uncertain as the absorption near the edge.", "The shift exceeds the gap that it corrects, so the strength of the absorption near the edge is uncertain. Where that absorption is strong, the index is uncertain too, even at long wavelengths. In a magnet one shift for all transitions is crude, and those within an ion's own shell, which colour many such crystals, are missing. Local fields would lower the index and the absorption most for light polarised perpendicular to its layers. In our tests on four layered semiconductors, that index less the one within the layers was 0.2 to 0.6 too high, so a large birefringence may be half the real one, and a small one many times too small or of the wrong sign.", "The remaining notes are on the crystal's structure and ground state.", "The crystal's relaxation began in space group P3m1 with 11 atoms in the primitive cell, and didn't keep that symmetry.", "The magnetic order is undecided, since an order that lay near or below parallel spins in rougher runs has no final run on this structure."]}, "run_times": {"this_property": ["HSE06 single point with band energies (11 atoms, 30 k-points, bands at 5 k-points, spin-polarised): 78 s on 16 vCPUs (Intel Xeon).", "r²SCAN+U+rVV10 single point with independent-particle optics (11 atoms, 144 k-points, 36-point k-mesh for the optics, 122 bands, k·p interpolation between the k-points, spin-polarised): 51 s on 16 vCPUs (AMD EPYC).", "r²SCAN+U+rVV10 single point with independent-particle optics (11 atoms, 144 k-points, 1 k-point for the optics, 33 empty bands, spin-polarised): 66 s on 16 vCPUs (AMD EPYC).", "Together these used 52 vCPU-minutes."]}}